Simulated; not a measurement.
{"formula": "K2LiPaS4", "space_group": "P2/m", "property": "refractive index and optical absorption", "method": {"name": "r²SCAN+rVV10 by independent particles, moved to HSE06's gap, without excitons, local fields, phonons or spin–orbit coupling", "program": "dft", "known_error": "In our tests on 54 crystals with direct gaps over 1.2 eV, it missed the refractive index measured below the gap by 3% on average, while Abbe numbers were about a quarter too high, and absorption near the edge was often only half the measured."}, "notes": ["If p, d or f levels of Pa form a band edge, spin–orbit coupling mixes them, which can brighten a weak or forbidden transition, though not one that parity forbids, and can shrink the spread between polarisations. r²SCAN+rVV10 misplaces the f levels of Pa, so the transitions from or to them are unreliable.", "The onsets share the error of HSE06's gap. In our three tests on gaps that end in an empty f level, HSE06 without spin–orbit coupling lay 0 to 1.1 eV above the measured optical gap.", "Coordinates of k are in the reciprocal axes of the conventional cell.", "The remaining notes are on the crystal's structure and ground state.", "Few compounds of Pa have been made, so a missing competing phase is likelier than usual.", "The gap in r²SCAN+rVV10 is typically 20 to 30% too narrow, by our tests.", "With spin–orbit coupling a gap in r²SCAN+rVV10 is usually too narrow, so it needn't be nearer the real one than the gap without."], "caution": "Some of these results are doubtful; see the notes after them.", "structure": {"cell": {"a": 6.676, "b": 4.108, "c": 7.555, "beta": 107.44}, "sites": [["K", "1a", 0, 0, 0], ["K", "1e", 0.5, 0.5, 0], ["Li", "1f", 0, 0.5, 0.5], ["Pa", "1g", 0.5, 0, 0.5], ["S", "2m", 0.2544, 0, 0.7013], ["S", "2n", 0.2708, 0.5, 0.3021]], "relaxed_in": "r²SCAN+rVV10", "starting_structure": "a calculated one from the Alexandria database"}, "values": {"refractive_index_at_long_wavelengths": 2.18, "electronic_permittivity": 4.75, "refractive_index_at_589_nm": 2.3, "refractive_index_at_589_nm_by_polarisation": {"at 46° from c": 2.14, "along b": 2.35, "at 28° from a": 2.42}, "birefringence_at_long_wavelengths": 0.222, "birefringence_at_589_nm": 0.275, "abbe_number": 11, "onset_of_direct_absorption_at_1_per_μm_eV": 3.02, "onset_above_band_gap_eV": 0.15, "onset_of_direct_absorption_at_10_per_μm_eV": 3.26, "direct_absorption_at_589_nm_per_μm": 0, "efficiency_of_an_ideal_solar_cell_0.5_μm_thick_by_direct_absorption_percent": 4.3}, "ground_state": {"method": "r²SCAN+rVV10", "program": "dft", "energy_above_hull_meV_per_atom": 29, "magnetic_order": "none"}, "notes_on_the_results": {"notes": ["Every transition is moved up by 0.97 eV, which makes the least direct gap 2.91 eV, as in HSE06. The band gap in HSE06 is 2.88 eV, and without phonons nothing is absorbed between the two.", "The transition across r²SCAN+rVV10's least direct gap, at the zone-boundary point k = (0.5, 0.5, 0), is weak: its Kane energy 2|p|²/m is 0.03 eV, as a mean over polarisations. The first transition at that point whose mean Kane energy is 1 eV or more lies 2.98 eV higher.", "Some polarisation reaches 1 per μm at 2.96 eV, and at 3.34 eV all of them do, a spread of 0.39 eV. The first polarisation lies along a and the last nearly perpendicular to the ab plane, 82° apart.", "Up to 10 eV, the mean ε₂, smoothed by 0.1 eV, has 5 peaks, of which the lowest in energy and the most prominent are 4.8 at 4.2 eV, 3.7 at 4.8 eV, 6.5 at 5.8 eV and 4.6 at 7.9 eV.", "Sunlight (AM1.5G) offers 2.6 mA/cm² above the band gap of 2.88 eV, of which a film 500 nm thick on a mirror, with no reflection at its front, absorbs 1.8. With only the radiative loss of a perfect absorber with that gap, a film's efficiency would be 4.3%.", "Spin–orbit coupling, which is left out, narrows the least direct gap by 0.21 eV, and may move the onsets by as much. The Abbe number would be lower, with the edge so near to blue light."]}, "run_times": {"this_property": ["HSE06 single point with band energies (8 atoms, 50 k-points, bands at 10 k-points): 76 s on 16 vCPUs (Intel Xeon).", "r²SCAN+rVV10 single point with independent-particle optics (8 atoms, 96 k-points, 48-point k-mesh for the optics, 78 bands, k·p interpolation between the k-points): 41 s on 4 vCPUs (Intel Xeon).", "r²SCAN+rVV10 single point with independent-particle optics (8 atoms, 96 k-points, 1 k-point for the optics, 27 empty bands): 25 s on 4 vCPUs (Intel Xeon).", "Together these used 25 vCPU-minutes."]}}